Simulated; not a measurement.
{"formula": "BaCu4Al8", "space_group": "I4/mmm", "property": "relaxed structure and formation energy", "method": {"name": "r²SCAN", "program": "dft", "known_error": "On alloys and other crystals with few anions or none in our tests, it missed measured formation enthalpies by 0.05 eV per atom and volumes by 1.5% on average. Its competing phases and elements may have used any of our builds. Put on one zero, their energies agreed within 0.13 meV per atom in nine of ten, but about one magnetic run in fifty ended in another state."}, "notes": ["A learned potential took the relaxation's first steps, and DFT finished it. No distortion of lower symmetry was looked for, except any that an order of spins or orbitals brings, so the crystal may be unstable against one.", "The hull is built from a list of measured and predicted phases of these elements, in the same method. Most of those were relaxed by a learned potential and then loosely by DFT, which in a few left the potential's cell as it was.", "In our tests the cohesive energies of 22 transition metals missed by 0.4 eV per atom on average, and a compound carries its elements' errors in proportion.", "The states at the Fermi level are averaged over about 0.1 eV.", "A label such as Al1 counts that element's sites, in the structure's order.", "The formation energy is relative to bcc Ba, fcc Cu and fcc Al.", "Our list of phases has no other structure of this formula, so none was compared."], "values": {"formation_energy_eV_per_atom": -0.208, "energy_above_hull_meV_per_atom": 61, "cohesive_energy_eV_per_atom": 3.77, "band_gap_eV": 0.0, "states_at_fermi_level_per_eV_per_atom": 0.23, "unenhanced_sommerfeld_coefficient_mJ_per_K2_per_mol_of_atoms": 0.54, "density_g_per_cm3": 4.84, "volume_Å3_per_atom": 16.03, "magnetic_order": "none", "dimensions_of_bonding": 3, "is_polar": false, "nearest_neighbours_Å": {"Cu–Cu": 2.58, "Cu–Al": 2.6, "Al–Al": 2.67, "Ba–Al": 3.16}, "neighbours": {"Ba": "12 Al (4 at 3.16 and 8 at 3.29 Å) and 8 Cu at 3.43 Å", "Cu": "2 Cu at 2.58 Å, 8 Al (4 at 2.60 and 4 at 2.75 Å) and 2 Ba at 3.43 Å [icosahedron]", "Al1": "9 Al (5 at 2.67 to 2.81 and 4 at 3.20 Å), 4 Cu at 2.75 Å and 1 Ba at 3.16 Å", "Al2": "4 Cu at 2.60 Å, 6 Al (2 at 2.79, 2 at 2.81 and 2 at 2.89 Å) and 2 Ba at 3.29 Å [distorted icosahedron]"}, "lowest_mixture_of_other_formulas": [{"formula": "BaCu2Al5", "space_group": "Immm", "share_of_atoms": 0.615, "formation_energy_eV_per_atom": -0.298, "structure_is_from": "Alexandria"}, {"formula": "CuAl2", "space_group": "Fm-3m", "share_of_atoms": 0.231, "formation_energy_eV_per_atom": -0.211, "structure_is_from": "the Materials Project"}, {"formula": "CuAl", "space_group": "C2/m", "share_of_atoms": 0.154, "formation_energy_eV_per_atom": -0.238, "structure_is_from": "the Materials Project"}], "energy_above_that_mixture_meV_per_atom": 61}, "structure": {"cell": {"a": 8.984, "c": 5.164}, "sites": [["Ba", "2a", 0, 0, 0], ["Cu", "8f", 0.25, 0.25, 0.25], ["Al", "8i", 0.3516, 0, 0], ["Al", "8j", 0.2725, 0.5, 0]], "relaxed_in": "r²SCAN", "before_relaxation": {"source": "a calculated one, made by putting other elements into a structure from the Materials Project or the Crystallography Open Database and relaxing it with the learned potential PET-OMat", "space_group": "I4/mmm", "cell": {"a": 9.069, "c": 5.187}, "sites": [["Ba", "2a", 0, 0, 0], ["Cu", "8f", 0.25, 0.25, 0.25], ["Al", "8i", 0.3525, 0, 0], ["Al", "8j", 0.2726, 0.5, 0]]}}, "notes_on_the_results": {"notes": ["The relaxed crystal is itself among the listed phases, one built by analogy with a form of CaCu₄Al₈.", "No lower state came from starting with parallel spins."]}, "run_times": {"relaxation_and_ground_state": ["The learned potential PET-MAD, first guess at the structure, which DFT may not use (13 atoms): 11 s on 4 vCPUs (AMD EPYC).", "r²SCAN single point, 5 runs (13 atoms): from 8 s (160 k-points, light settings) to 20 s (500 k-points) on 4 vCPUs (AMD EPYC), summing to 72 s.", "r²SCAN relaxation (13 atoms, 160 k-points, 5 steps): 8 s on 16 vCPUs (AMD EPYC).", "r²SCAN single point with band energies (13 atoms, 256 k-points, bands at 140 k-points): 10 s on 16 vCPUs (AMD EPYC).", "Together these used 10 vCPU-minutes."]}}